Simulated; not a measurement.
{"formula": "SrCdBiF", "space_group": "P4/nmm", "property": "spin–orbit splittings at the band edges", "method": {"name": "r²SCAN with spin–orbit coupling", "program": "dft", "known_error": "In our tests on 11 semiconductors with no atom heavier than tellurium, r²SCAN's split-off energies were typically 5% under the measured ones (in Carrier and Wei, arXiv:cond-mat/0403409), while its gaps are usually too narrow, and its spin splittings have had only one test against measurement (Sakano et al., arXiv:1205.3005)."}, "notes": ["The bands, and so the gap, were made self-consistent with spin–orbit coupling, with no atom moved.", "The crystal has an inversion, which with time reversal keeps every level twofold, so no band's spins are split.", "The remaining notes are on the crystal's structure and ground state.", "The ground state's two gaps alone don't show whether spin–orbit coupling has inverted the bands.", "Without spin–orbit coupling, the gap in r²SCAN+rVV10 of a compound of Pb, Bi or Po can be far wider than the real one, as it is in PbTe and Bi₂Te₃.", "With spin–orbit coupling a gap in r²SCAN+rVV10 is usually too narrow, unless the bands are inverted, so it needn't be nearer the real one than the gap without."], "caution": "Some of these results are doubtful; see the notes after them.", "values": {"r²SCAN_gap_without_the_coupling_eV": 0.92, "r²SCAN_gap_with_the_coupling_eV": 0.37, "valence_top_at": "Z", "conduction_bottom_at": "Γ", "valence_spin_splitting_meV": 0, "valence_spin_splitting_coefficient_α_eV_Å": 0, "conduction_spin_splitting_meV": 0, "conduction_spin_splitting_coefficient_α_eV_Å": 0}, "structure": {"origin_choice": 2, "cell": {"a": 4.501, "c": 9.521}, "sites": [["Sr", "2c", 0.25, 0.25, 0.3746], ["Cd", "2a", 0.75, 0.25, 0], ["Bi", "2c", 0.25, 0.25, 0.7956], ["F", "2b", 0.75, 0.25, 0.5]], "relaxed_in": "r²SCAN+rVV10", "starting_structure": "a calculated one from the Alexandria database"}, "ground_state": {"method": "r²SCAN+rVV10", "program": "dft", "energy_above_hull_meV_per_atom": 12, "magnetic_order": "none"}, "notes_on_the_results": {"notes": ["In so narrow a gap the coupling may have inverted the bands, which this calculation doesn't check.", "Without the coupling, neither edge is a threefold level that lies clear of the other bands, so no split-off energy is given."]}, "run_times": {"this_property": ["r²SCAN single point, 2 runs (8 atoms): 10 s (192 k-points) and 12 s (75 k-points) on 4 vCPUs (Intel Xeon).", "r²SCAN single point with band energies, 6 runs (8 atoms, 128 k-points): from 13 s (bands at 6 k-points) to 24 s (bands at 73 k-points) on 4 vCPUs (Intel Xeon), summing to 97 s.", "r²SCAN+SOC single point with band energies (8 atoms, 72 k-points, with a search for the band edges over many further k-points): 16 s on 16 vCPUs (Intel Xeon).", "Together these used 12 vCPU-minutes."]}}